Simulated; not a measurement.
{"formula": "Na5ReO6", "space_group": "C2/m", "property": "refractive index and optical absorption", "method": {"name": "r²SCAN by independent particles, moved to HSE06's gap, without excitons, local fields, phonons or spin–orbit coupling", "program": "dft", "known_error": "In our tests on 54 crystals with direct gaps over 1.2 eV, it missed the refractive index measured below the gap by 3% on average, while Abbe numbers were about a quarter too high, and absorption near the edge was often only half the measured."}, "notes": ["If p, d or f levels of Re form a band edge, spin–orbit coupling mixes them, which can brighten a weak or forbidden transition, though not one that parity forbids.", "The onsets share the error of HSE06's gap. In our tests on 25 oxides of early transition metals to which it gave 2 to 4 eV, HSE06 missed the measured gap, mostly an edge of absorption, by 0.4 eV on average, and was usually too wide.", "Coordinates of k are in the reciprocal axes of the conventional cell.", "The remaining notes are on the crystal's structure and ground state.", "The gap in r²SCAN is typically 20 to 30% too narrow, by our tests."], "caution": "Some of these results are doubtful; see the notes after them.", "values": {"refractive_index_at_long_wavelengths": 2.0, "electronic_permittivity": 3.98, "refractive_index_at_589_nm": 2.09, "refractive_index_at_589_nm_by_polarisation": {"along b": 2.08, "at 52° from a": 2.08, "at 32° from c": 2.11}, "birefringence_at_long_wavelengths": 0.028, "birefringence_at_589_nm": 0.031, "abbe_number": 14, "onset_of_direct_absorption_at_1_per_μm_eV": 3.9, "onset_above_band_gap_eV": 0.17, "onset_of_direct_absorption_at_10_per_μm_eV": 4.22, "direct_absorption_at_589_nm_per_μm": 0, "efficiency_of_an_ideal_solar_cell_0.5_μm_thick_by_direct_absorption_percent": 0.1}, "structure": {"cell": {"a": 5.639, "b": 9.668, "c": 5.564, "beta": 110.62}, "sites": [["Na", "2a", 0, 0, 0], ["Na", "4g", 0, 0.3271, 0], ["Na", "4h", 0, 0.1662, 0.5], ["Re", "2d", 0, 0.5, 0.5], ["O", "4i", 0.2968, 0, 0.7045], ["O", "8j", 0.2088, 0.3613, 0.7136]], "relaxed_in": "r²SCAN", "starting_structure": "a calculated one from the Materials Project"}, "ground_state": {"method": "r²SCAN", "program": "dft", "energy_above_hull_meV_per_atom": 0, "magnetic_order": "none"}, "notes_on_the_results": {"notes": ["Every transition is moved up by 1.01 eV, which makes the least direct gap 3.74 eV, as in HSE06. That is also its band gap.", "The transition across r²SCAN's least direct gap, at the zone-boundary point k = (0.5, 0.5, −0.5), is forbidden or nearly so: its Kane energy 2|p|²/m is under 0.01 eV. The first transition at that point whose mean Kane energy is 1 eV or more lies 0.81 eV higher.", "The polarisations' onsets lie close together: their spread, from where one reaches 1 per μm to where all do, is 0.04 eV.", "Up to 11 eV, the mean ε₂, smoothed, has peaks of 11 at 4.8 eV, 3.6 at 6.3 eV and 3.6 at 9.7 eV.", "Spin–orbit coupling, which is left out, narrows the least direct gap by 0.09 eV, and may move the onsets by as much."]}, "run_times": {"this_property": ["HSE06 single point with band energies (12 atoms, 4×4×4 k-mesh, bands at 1 k-point): 20 s on 16 vCPUs (AMD EPYC).", "r²SCAN single point with independent-particle optics, 2 runs (12 atoms, 5×5×5 k-mesh): 13 s (1 k-point for the optics, 24 empty bands) and 4.3 min (38 empty bands) on 4 vCPUs (AMD EPYC).", "Together these used 23 vCPU-minutes."]}}